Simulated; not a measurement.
{"formula": "Ba8AuN2", "space_group": "C2/m", "property": "Bader charges", "method": {"name": "r²SCAN+rVV10, with Bader's analysis of the density", "program": "our DFT code", "known_error": "In our tests on over 100 crystals, our DFT code's and VASP's mean charges of an element differed by 0.01 e in the median, and by about 0.3 e at most, in perchlorates, where our DFT code's match a calculation with all the electrons."}, "notes": ["Sites are numbered by element in the order of the structure's list, and are given only where an element's atoms differ by 0.05 e or more.", "A Bader charge is not an oxidation state: in a salt it's usually smaller, and in an alloy it also counts how the atoms share the space.", "Our own script averages the atoms' charges, and gives any maximum of the density on a bond between two like atoms of a non-metal or metalloid to those atoms.", "The values leave out spin–orbit coupling."], "caution": "Some of these results are doubtful; see the notes after them.", "structure": {"cell": {"a": 14.353, "b": 10.745, "c": 7.33, "beta": 90.69}, "sites": [["Ba", "4i", 0.1773, 0, 0.3007], ["Ba", "4i", 0.3626, 0, 0.7411], ["Ba", "8j", 0.1174, 0.1907, 0.7524], ["Au", "2a", 0, 0, 0], ["N", "4i", 0.1985, 0, 0.639]], "relaxed_in": "r²SCAN+rVV10", "starting_structure": "a calculated one from the Alexandria database"}, "values": {"mean_charges_e": null}, "ground_state": {"method": "r²SCAN+rVV10", "program": "our DFT code", "energy_above_hull_meV_per_atom": 45, "magnetic_order": "none", "kind_of_order_is_decided_in_this_method": false}, "notes_on_the_results": {"notes": ["A run for this analysis departs from the ground state's: a moment differs by 0.24 μB. So one of the two isn't converged, or they are in different states. For that reason its figures, which follow, don't count as the crystal's values.", "Bader charges, in e, as each element's mean: Ba +0.66, Au −1.52 and N −1.87.", "Where an element's atoms differ, their charges by site are: Ba1 +0.55, Ba2 +0.67 and Ba3 +0.71.", "The atoms' regions have mean volumes, in Å³, of: Ba 58.0, Au 50.5 and N 25.2.", "The remaining notes are on the crystal's structure and ground state.", "The crystal's relaxation moved far from the starting structure.", "No moments are counted, by the atomic spheres and the net moment, but the run that gives the ground state's energy is spin-polarised, which the real crystal may not be. Its spin density's absolute value adds up to 0.25 μB per atom. Other results here may be for a state without spin. A rougher run with a net moment of 1 μB held in the primitive cell lay 12.5 meV per atom lower, so a state with moments probably lies lower."]}, "run_times": {"this_property": ["Our DFT code, r²SCAN+rVV10 single point with Bader charges (11 atoms, 180 k-points, spin-polarised): 5.6 min on 16 vCPUs (AMD EPYC)."]}}